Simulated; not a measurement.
{"material": "amorphous Si₀.₆Nb₀.₄O₂.₂ on 4H-SiC", "family": "amorphous insulators on GaN and silicon carbide", "design": {"channel": "4H-SiC", "host": "Si", "guest": "Nb", "share": 0.4, "nitrogen": 0}, "what": "one periodic stack of amorphous Si₀.₆Nb₀.₄O₂.₂ and 4H-SiC(0001), with two interfaces", "formula": "Nb12C120H24O78Si138", "method": "Quenched from the melt with the learned potential PET-MAD, and partly relaxed in r²SCAN with the channel's inner planes held. The barriers use this stack's line-up, HSE06 edges for the channel, and dielectric-dependent PBE0 edges for the vibrating glass. The channel is two mirrored halves, whose backs are capped with hydrogen and face each other across a gap.", "check_against_measurements": {"summary": "Barriers for holes were compared with 18 photoemission values from three groups, mostly of simple oxides on GaN. A change of insulator within one group's values was 0.63 eV off, against 1.03 eV for predicting no change, but among the metal oxides alone it was hardly better than predicting no change. Barriers for electrons failed the same check (1.6 eV off, no better than no change), and oxynitrides, the interface's own dipole and the other properties are unchecked.", "properties": {"barrier for holes": {"bar": "missed, with an error in a change of 0.63 eV, where 0.5 was allowed and predicting no change gives 1.03", "least_change_taken_as_resolved": "0.65 eV"}}, "failed": {"barrier for electrons": "an error in a change of 1.63 eV, against a bar of 0.50 and 1.60 for predicting no change"}}, "known_limit": "Against 12 measured cases on GaN and SiC, ten of this method's conduction edges were within about 0.8 eV, as often high as low. MgO's was about 3 eV too low, and that of an oxide of Al and Ti 1.5 eV too high. So a change in the barrier for electrons between insulators was no better than predicting none.", "caveats": ["By our own rule, a cell is partly crystallised if its cations' strongest Bragg peak is over half a perfect crystal's. Glassy ones have 0.15 to 0.4 of it, and some lie between.", "The hybrid's gaps of these glasses can miss those of real films by about 2 eV either way. Silica's is 9.9 eV against a measured 8.9 (Afanas'ev and Stesmans, 2000), and MgO's barriers on GaN are 2.3 eV for holes and 0.1 for electrons, against a measured 1.2 and 2.8 (Supardan and colleagues, 2019)."], "against_photoemission": "This very pair wasn't compared. In the check's SiO₂ on 4H-SiC, the insulator's conduction edge over the channel's valence edge is 0.13 eV above one group's measured value, and the barrier for holes is 0.88 eV above one group's measured value. This design may miss by another amount.", "quench_ps": 13.8, "partly_crystallised": false, "strongest_bragg_peak_of_the_cations": 0.228, "barriers_ev": {"electrons": 1.237, "holes": 2.292}, "r2scan_gap_at_one_k_point_ev": 1.86, "largest_force_left_ev_angstrom": 0.161, "structure_from_learned_potential": {"lattice_angstrom": [[9.228, 5.328, 0.0], [-9.228, 5.328, 0.0], [0.0, 0.0, 45.504]], "sites_fractional": [["Si", 0.0014, 0.5058, 0.6015], ["Si", 0.1684, 0.8427, 0.603], ["Si", 0.002, 0.0047, 0.6015], ["Si", 0.1727, 0.3433, 0.6029], ["Si", 0.3345, 0.6706, 0.6011], ["Si", 0.3331, 0.1708, 0.602], ["Si", 0.4999, 0.5067, 0.6022], ["Si", 0.6656, 0.8361, 0.6026], ["Si", 0.5026, 0.0061, 0.6043], ["Si", 0.6699, 0.339, 0.6016], ["Si", 0.8372, 0.6725, 0.6014], ["Si", 0.8361, 0.1762, 0.6026], ["C", 0.1678, 0.6742, 0.5895], ["C", 0.3367, 0.0052, 0.5888], ["C", 0.1675, 0.1731, 0.5885], ["C", 0.3354, 0.505, 0.587], ["C", 0.5014, 0.8392, 0.5892], ["C", 0.5011, 0.3383, 0.5898], ["C", 0.6681, 0.6707, 0.5885], ["C", 0.8339, 0.0053, 0.59], ["C", 0.6673, 0.1701, 0.5885], ["C", 0.8351, 0.5054, 0.5876], ["C", 0.0023, 0.8389, 0.5876], ["C", 0.0044, 0.3393, 0.5885], ["Si", 0.1666, 0.6681, 0.5472], ["Si", 0.3341, 0.0007, 0.5472], ["Si", 0.1667, 0.168, 0.5469], ["Si", 0.3335, 0.5004, 0.5464], ["Si", 0.5003, 0.8346, 0.5472], ["Si", 0.5001, 0.3341, 0.5473], ["Si", 0.6665, 0.6671, 0.5469], ["Si", 0.8334, 0.0011, 0.5474], ["Si", 0.6663, 0.1667, 0.5471], ["Si", 0.8336, 0.5008, 0.5465], ["Si", 0.0006, 0.8341, 0.5466], ["Si", 0.0009, 0.3342, 0.547], ["C", 0.1667, 0.5, 0.5332], ["C", 0.3333, 0.8333, 0.5332], ["C", 0.1667, 1.0, 0.5332], ["C", 0.3333, 0.3333, 0.5332], ["C", 0.5, 0.6667, 0.5332], ["C", 0.5, 0.1667, 0.5332], ["C", 0.6667, 0.5, 0.5332], ["C", 0.8333, 0.8333, 0.5332], ["C", 0.6667, 1.0, 0.5332], ["C", 0.8333, 0.3333, 0.5332], ["C", 0.0, 0.6667, 0.5332], ["C", 0.0, 0.1667, 0.5332], ["Si", 0.1667, 0.5, 0.4916], ["Si", 0.3333, 0.8333, 0.4916], ["Si", 0.1667, 1.0, 0.4916], ["Si", 0.3333, 0.3333, 0.4916], ["Si", 0.5, 0.6667, 0.4916], ["Si", 0.5, 0.1667, 0.4916], ["Si", 0.6667, 0.5, 0.4916], ["Si", 0.8333, 0.8333, 0.4916], ["Si", 0.6667, 1.0, 0.4916], ["Si", 0.8333, 0.3333, 0.4916], ["Si", 0.0, 0.6667, 0.4916], ["Si", 0.0, 0.1667, 0.4916], ["C", 0.1667, 0.6667, 0.4777], ["C", 0.3333, 0.0, 0.4777], ["C", 0.1667, 0.1667, 0.4777], ["C", 0.3333, 0.5, 0.4777], ["C", 0.5, 0.8333, 0.4777], ["C", 0.5, 0.3333, 0.4777], ["C", 0.6667, 0.6667, 0.4777], ["C", 0.8333, 0.0, 0.4777], ["C", 0.6667, 0.1667, 0.4777], ["C", 0.8333, 0.5, 0.4777], ["C", 0.0, 0.8333, 0.4777], ["C", 0.0, 0.3333, 0.4777], ["Si", 0.1667, 0.6667, 0.4362], ["Si", 0.3333, 0.0, 0.4362], ["Si", 0.1667, 0.1667, 0.4362], ["Si", 0.3333, 0.5, 0.4362], ["Si", 0.5, 0.8333, 0.4362], ["Si", 0.5, 0.3333, 0.4362], ["Si", 0.6667, 0.6667, 0.4362], ["Si", 0.8333, 0.0, 0.4362], ["Si", 0.6667, 0.1667, 0.4362], ["Si", 0.8333, 0.5, 0.4362], ["Si", 0.0, 0.8333, 0.4362], ["Si", 0.0, 0.3333, 0.4362], ["C", 1.0, 0.5, 0.4225], ["C", 0.1667, 0.8333, 0.4225], ["C", 0.0, 0.0, 0.4225], ["C", 0.1667, 0.3333, 0.4225], ["C", 0.3333, 0.6667, 0.4225], ["C", 0.3333, 0.1667, 0.4225], ["C", 0.5, 0.5, 0.4225], ["C", 0.6667, 0.8333, 0.4225], ["C", 0.5, 1.0, 0.4225], ["C", 0.6667, 0.3333, 0.4225], ["C", 0.8333, 0.6667, 0.4225], ["C", 0.8333, 0.1667, 0.4225], ["Si", 1.0, 0.5, 0.3809], ["Si", 0.1667, 0.8333, 0.3809], ["Si", 0.0, 0.0, 0.3809], ["Si", 0.1667, 0.3333, 0.3809], ["Si", 0.3333, 0.6667, 0.3809], ["Si", 0.3333, 0.1667, 0.3809], ["Si", 0.5, 0.5, 0.3809], ["Si", 0.6667, 0.8333, 0.3809], ["Si", 0.5, 1.0, 0.3809], ["Si", 0.6667, 0.3333, 0.3809], ["Si", 0.8333, 0.6667, 0.3809], ["Si", 0.8333, 0.1667, 0.3809], ["C", 0.1667, 0.6667, 0.367], ["C", 0.3333, 0.0, 0.367], ["C", 0.1667, 0.1667, 0.367], ["C", 0.3333, 0.5, 0.367], ["C", 0.5, 0.8333, 0.367], ["C", 0.5, 0.3333, 0.367], ["C", 0.6667, 0.6667, 0.367], ["C", 0.8333, 0.0, 0.367], ["C", 0.6667, 0.1667, 0.367], ["C", 0.8333, 0.5, 0.367], ["C", 0.0, 0.8333, 0.367], ["C", 0.0, 0.3333, 0.367], ["H", 0.1667, 0.6667, 0.3435], ["H", 0.3333, 0.0, 0.3435], ["H", 0.1667, 0.1667, 0.3435], ["H", 0.3333, 0.5, 0.3435], ["H", 0.5, 0.8333, 0.3435], ["H", 0.5, 0.3333, 0.3435], ["H", 0.6667, 0.6667, 0.3435], ["H", 0.8333, 0.0, 0.3435], ["H", 0.6667, 0.1667, 0.3435], ["H", 0.8333, 0.5, 0.3435], ["H", 0.0, 0.8333, 0.3435], ["H", 0.0, 0.3333, 0.3435], ["Si", 0.9969, 0.4985, 0.9994], ["Si", 0.1684, 0.8411, 0.9998], ["Si", 0.9985, 0.0003, 0.0002], ["Si", 0.1592, 0.3255, 0.9987], ["Si", 0.3233, 0.6608, 0.9981], ["Si", 0.3369, 0.1737, 0.0023], ["Si", 0.5004, 0.5005, 0.0004], ["Si", 0.6647, 0.8293, 0.0014], ["Si", 0.4926, 0.9955, 0.9993], ["Si", 0.6681, 0.3329, 0.0021], ["Si", 0.8293, 0.6629, 0.0005], ["Si", 0.8237, 0.1588, 0.9998], ["C", 0.1629, 0.6682, 0.013], ["C", 0.3332, 0.0035, 0.0145], ["C", 0.1652, 0.1654, 0.0143], ["C", 0.3284, 0.4955, 0.0119], ["C", 0.4947, 0.8288, 0.0124], ["C", 0.5033, 0.3375, 0.015], ["C", 0.6651, 0.6644, 0.0153], ["C", 0.831, 0.9976, 0.0141], ["C", 0.6604, 0.1614, 0.0139], ["C", 0.8341, 0.5004, 0.0144], ["C", 0.9971, 0.8321, 0.0126], ["C", 0.9946, 0.3295, 0.0126], ["Si", 0.166, 0.6671, 0.0549], ["Si", 0.3335, 0.0006, 0.0557], ["Si", 0.1662, 0.1666, 0.0556], ["Si", 0.3322, 0.4992, 0.0546], ["Si", 0.4986, 0.8323, 0.0548], ["Si", 0.5008, 0.3345, 0.056], ["Si", 0.6664, 0.666, 0.056], ["Si", 0.8331, 0.9998, 0.0555], ["Si", 0.6653, 0.1652, 0.0554], ["Si", 0.834, 0.5006, 0.0557], ["Si", 0.9994, 0.833, 0.055], ["Si", 0.9991, 0.3327, 0.0548], ["C", 0.1667, 0.5, 0.069], ["C", 0.3333, 0.8333, 0.069], ["C", 0.1667, 1.0, 0.069], ["C", 0.3333, 0.3333, 0.069], ["C", 0.5, 0.6667, 0.069], ["C", 0.5, 0.1667, 0.069], ["C", 0.6667, 0.5, 0.069], ["C", 0.8333, 0.8333, 0.069], ["C", 0.6667, 1.0, 0.069], ["C", 0.8333, 0.3333, 0.069], ["C", 0.0, 0.6667, 0.069], ["C", 0.0, 0.1667, 0.069], ["Si", 0.1667, 0.5, 0.1107], ["Si", 0.3333, 0.8333, 0.1107], ["Si", 0.1667, 1.0, 0.1107], ["Si", 0.3333, 0.3333, 0.1107], ["Si", 0.5, 0.6667, 0.1107], ["Si", 0.5, 0.1667, 0.1107], ["Si", 0.6667, 0.5, 0.1107], ["Si", 0.8333, 0.8333, 0.1107], ["Si", 0.6667, 1.0, 0.1107], ["Si", 0.8333, 0.3333, 0.1107], ["Si", 0.0, 0.6667, 0.1107], ["Si", 0.0, 0.1667, 0.1107], ["C", 0.1667, 0.6667, 0.1245], ["C", 0.3333, 0.0, 0.1245], ["C", 0.1667, 0.1667, 0.1245], ["C", 0.3333, 0.5, 0.1245], ["C", 0.5, 0.8333, 0.1245], ["C", 0.5, 0.3333, 0.1245], ["C", 0.6667, 0.6667, 0.1245], ["C", 0.8333, 0.0, 0.1245], ["C", 0.6667, 0.1667, 0.1245], ["C", 0.8333, 0.5, 0.1245], ["C", 0.0, 0.8333, 0.1245], ["C", 0.0, 0.3333, 0.1245], ["Si", 0.1667, 0.6667, 0.166], ["Si", 0.3333, 0.0, 0.166], ["Si", 0.1667, 0.1667, 0.166], ["Si", 0.3333, 0.5, 0.166], ["Si", 0.5, 0.8333, 0.166], ["Si", 0.5, 0.3333, 0.166], ["Si", 0.6667, 0.6667, 0.166], ["Si", 0.8333, 0.0, 0.166], ["Si", 0.6667, 0.1667, 0.166], ["Si", 0.8333, 0.5, 0.166], ["Si", 0.0, 0.8333, 0.166], ["Si", 0.0, 0.3333, 0.166], ["C", 1.0, 0.5, 0.1797], ["C", 0.1667, 0.8333, 0.1797], ["C", 0.0, 0.0, 0.1797], ["C", 0.1667, 0.3333, 0.1797], ["C", 0.3333, 0.6667, 0.1797], ["C", 0.3333, 0.1667, 0.1797], ["C", 0.5, 0.5, 0.1797], ["C", 0.6667, 0.8333, 0.1797], ["C", 0.5, 1.0, 0.1797], ["C", 0.6667, 0.3333, 0.1797], ["C", 0.8333, 0.6667, 0.1797], ["C", 0.8333, 0.1667, 0.1797], ["Si", 1.0, 0.5, 0.2213], ["Si", 0.1667, 0.8333, 0.2213], ["Si", 0.0, 0.0, 0.2213], ["Si", 0.1667, 0.3333, 0.2213], ["Si", 0.3333, 0.6667, 0.2213], ["Si", 0.3333, 0.1667, 0.2213], ["Si", 0.5, 0.5, 0.2213], ["Si", 0.6667, 0.8333, 0.2213], ["Si", 0.5, 1.0, 0.2213], ["Si", 0.6667, 0.3333, 0.2213], ["Si", 0.8333, 0.6667, 0.2213], ["Si", 0.8333, 0.1667, 0.2213], ["C", 0.1667, 0.6667, 0.2352], ["C", 0.3333, 0.0, 0.2352], ["C", 0.1667, 0.1667, 0.2352], ["C", 0.3333, 0.5, 0.2352], ["C", 0.5, 0.8333, 0.2352], ["C", 0.5, 0.3333, 0.2352], ["C", 0.6667, 0.6667, 0.2352], ["C", 0.8333, 0.0, 0.2352], ["C", 0.6667, 0.1667, 0.2352], ["C", 0.8333, 0.5, 0.2352], ["C", 0.0, 0.8333, 0.2352], ["C", 0.0, 0.3333, 0.2352], ["H", 0.1667, 0.6667, 0.2587], ["H", 0.3333, 0.0, 0.2587], ["H", 0.1667, 0.1667, 0.2587], ["H", 0.3333, 0.5, 0.2587], ["H", 0.5, 0.8333, 0.2587], ["H", 0.5, 0.3333, 0.2587], ["H", 0.6667, 0.6667, 0.2587], ["H", 0.8333, 0.0, 0.2587], ["H", 0.6667, 0.1667, 0.2587], ["H", 0.8333, 0.5, 0.2587], ["H", 0.0, 0.8333, 0.2587], ["H", 0.0, 0.3333, 0.2587], ["O", 0.2183, 0.9544, 0.7371], ["Si", 0.7692, 0.2333, 0.7088], ["Si", 0.07, 0.1512, 0.9416], ["O", 0.5212, 0.6133, 0.862], ["O", 0.172, 0.4828, 0.9071], ["O", 0.6644, 0.8277, 0.6386], ["O", 0.5788, 0.7765, 0.7195], ["O", 0.6796, 0.4358, 0.8524], ["Si", 0.6962, 0.2639, 0.7698], ["O", 0.9427, 0.1344, 0.9201], ["O", 0.706, 0.403, 0.7849], ["O", 0.7749, 0.2452, 0.9164], ["O", 0.6848, 0.6869, 0.7627], ["O", 0.409, 0.0952, 0.8288], ["Si", 0.6671, 0.6671, 0.9511], ["Si", 0.4807, 0.018, 0.8079], ["O", 0.6859, 0.2682, 0.7342], ["Si", 0.5036, 0.9964, 0.6764], ["O", 0.0931, 0.0163, 0.8331], ["O", 0.4205, 0.8277, 0.6848], ["O", 0.0162, 0.0004, 0.6378], ["Nb", 0.9638, 0.1822, 0.7593], ["O", 0.3902, 0.0814, 0.9202], ["O", 0.6646, 0.085, 0.6907], ["Nb", 0.7687, 0.8034, 0.7294], ["O", 0.8402, 0.207, 0.6381], ["O", 0.523, 0.5183, 0.9638], ["O", 0.14, 0.2977, 0.9628], ["O", 0.6959, 0.6463, 0.6941], ["O", 0.4074, 0.701, 0.8943], ["Nb", 0.2723, 0.6878, 0.7746], ["O", 0.3171, 0.3136, 0.8502], ["Si", 0.167, 0.015, 0.6519], ["O", 0.6753, 0.692, 0.9164], ["O", 0.3775, 0.4078, 0.9065], ["O", 0.6082, 0.384, 0.9155], ["O", 0.6919, 0.3448, 0.6372], ["Nb", 0.1467, 0.6018, 0.9302], ["O", 0.309, 0.1552, 0.6377], ["O", 0.0357, 0.9151, 0.7814], ["O", 0.1068, 0.7157, 0.7661], ["O", 0.9218, 0.4756, 0.8236], ["Si", 0.3148, 0.2946, 0.7528], ["Nb", 0.3982, 0.2623, 0.9271], ["O", 0.1526, 0.2556, 0.7435], ["Si", 0.4163, 0.706, 0.7066], ["O", 0.3322, 0.6536, 0.6366], ["Nb", 0.6033, 0.7854, 0.8905], ["Si", 0.0721, 0.8365, 0.7543], ["O", 0.165, 0.0339, 0.6866], ["O", 0.3612, 0.2128, 0.967], ["O", 0.3081, 0.2201, 0.7851], ["O", 0.8378, 0.2496, 0.7793], ["Si", 0.8385, 0.3521, 0.6506], ["O", 0.4838, 0.5158, 0.6383], ["Si", 0.3418, 0.5205, 0.6521], ["Nb", 0.7475, 0.5242, 0.82], ["O", 0.2878, 0.6417, 0.9628], ["Si", 0.7651, 0.0244, 0.8337], ["O", 0.2615, 0.8005, 0.9189], ["Nb", 0.7729, 0.7741, 0.6648], ["Nb", 0.3339, 0.4952, 0.8749], ["O", 0.9884, 0.4946, 0.963], ["Si", 0.3295, 0.9373, 0.9411], ["O", 0.1687, 0.8708, 0.6389], ["O", 0.6107, 0.0063, 0.8236], ["O", 0.1887, 0.8754, 0.9642], ["O", 0.9067, 0.2348, 0.7236], ["O", 0.836, 0.3647, 0.6852], ["O", 0.3044, 0.6717, 0.7335], ["O", 0.1519, 0.5129, 0.7904], ["O", 0.8048, 0.6511, 0.9637], ["O", 0.9351, 0.7775, 0.7322], ["O", 0.5472, 0.1187, 0.7793], ["Si", 0.5301, 0.5913, 0.7797], ["O", 0.5066, 0.0107, 0.6403], ["O", 0.8446, 0.6854, 0.6372], ["O", 0.5726, 0.5339, 0.8084], ["O", 0.2002, 0.371, 0.6391], ["O", 0.1905, 0.152, 0.9206], ["O", 0.4155, 0.0657, 0.6916], ["O", 0.4673, 0.9794, 0.9634], ["O", 0.7246, 0.9172, 0.862], ["Si", 0.2922, 0.0704, 0.711], ["O", 0.0043, 0.0138, 0.9644], ["O", 0.9557, 0.5624, 0.9138], ["O", 0.6575, 0.9546, 0.9167], ["O", 0.3491, 0.8612, 0.7988], ["O", 0.8531, 0.9851, 0.7502], ["O", 0.8607, 0.9207, 0.6906], ["O", 0.362, 0.5571, 0.6867], ["O", 0.8388, 0.9589, 0.8112], ["O", 0.0531, 0.2379, 0.797], ["O", 0.6845, 0.3382, 0.9667], ["Nb", 0.2808, 0.1691, 0.8247], ["O", 0.3646, 0.2281, 0.7263], ["O", 0.7956, 0.1313, 0.9647], ["Si", 0.7839, 0.1059, 0.9292], ["Si", 0.9538, 0.8987, 0.8126], ["O", 0.8767, 0.7359, 0.8248], ["O", 0.876, 0.1929, 0.8414], ["O", 0.1757, 0.4607, 0.8488], ["O", 0.4508, 0.6847, 0.785], ["Nb", 0.7826, 0.4122, 0.9301], ["Nb", 0.0155, 0.3736, 0.8217], ["O", 0.9826, 0.4924, 0.6373], ["O", 0.6694, 0.8074, 0.9658], ["O", 0.4264, 0.4634, 0.7566]]}, "structure_after_r2scan": {"lattice_angstrom": [[9.228, 5.328, 0.0], [-9.228, 5.328, 0.0], [0.0, 0.0, 45.504]], "sites_fractional": [["Si", 0.0009, 0.5025, 0.602], ["Si", 0.1684, 0.8401, 0.6032], ["Si", 0.0039, 0.0039, 0.6021], ["Si", 0.1722, 0.3386, 0.6021], ["Si", 0.3346, 0.6677, 0.6012], ["Si", 0.3341, 0.168, 0.6021], ["Si", 0.5013, 0.5044, 0.6018], ["Si", 0.6669, 0.8331, 0.6033], ["Si", 0.5034, 0.0011, 0.6037], ["Si", 0.6706, 0.3358, 0.6021], ["Si", 0.8347, 0.6692, 0.6011], ["Si", 0.8363, 0.1724, 0.6024], ["C", 0.1676, 0.6713, 0.5898], ["C", 0.3374, 0.0024, 0.5889], ["C", 0.1689, 0.1707, 0.5881], ["C", 0.3358, 0.5025, 0.5869], ["C", 0.5019, 0.8353, 0.589], ["C", 0.5023, 0.336, 0.59], ["C", 0.6677, 0.6684, 0.5881], ["C", 0.8348, 0.0029, 0.5902], ["C", 0.6673, 0.1674, 0.5885], ["C", 0.835, 0.5028, 0.5878], ["C", 0.0015, 0.8361, 0.5881], ["C", 0.0044, 0.3369, 0.5884], ["Si", 0.1664, 0.6677, 0.5474], ["Si", 0.3342, 0.0001, 0.5473], ["Si", 0.1668, 0.1675, 0.5469], ["Si", 0.3338, 0.5002, 0.5464], ["Si", 0.5005, 0.8338, 0.5473], ["Si", 0.5004, 0.3337, 0.5474], ["Si", 0.6664, 0.6668, 0.5469], ["Si", 0.8335, 0.0004, 0.5476], ["Si", 0.6663, 0.1663, 0.5472], ["Si", 0.8336, 0.5003, 0.5468], ["Si", 0.0004, 0.8337, 0.5469], ["Si", 0.001, 0.3338, 0.547], ["C", 0.1667, 0.5, 0.5332], ["C", 0.3333, 0.8333, 0.5332], ["C", 0.1667, 1.0, 0.5332], ["C", 0.3333, 0.3333, 0.5332], ["C", 0.5, 0.6667, 0.5332], ["C", 0.5, 0.1667, 0.5332], ["C", 0.6667, 0.5, 0.5332], ["C", 0.8333, 0.8333, 0.5332], ["C", 0.6667, 1.0, 0.5332], ["C", 0.8333, 0.3333, 0.5332], ["C", 0.0, 0.6667, 0.5332], ["C", 0.0, 0.1667, 0.5332], ["Si", 0.1667, 0.5, 0.4916], ["Si", 0.3333, 0.8333, 0.4916], ["Si", 0.1667, 1.0, 0.4916], ["Si", 0.3333, 0.3333, 0.4916], ["Si", 0.5, 0.6667, 0.4916], ["Si", 0.5, 0.1667, 0.4916], ["Si", 0.6667, 0.5, 0.4916], ["Si", 0.8333, 0.8333, 0.4916], ["Si", 0.6667, 1.0, 0.4916], ["Si", 0.8333, 0.3333, 0.4916], ["Si", 0.0, 0.6667, 0.4916], ["Si", 0.0, 0.1667, 0.4916], ["C", 0.1667, 0.6667, 0.4777], ["C", 0.3333, 0.0, 0.4777], ["C", 0.1667, 0.1667, 0.4777], ["C", 0.3333, 0.5, 0.4777], ["C", 0.5, 0.8333, 0.4777], ["C", 0.5, 0.3333, 0.4777], ["C", 0.6667, 0.6667, 0.4777], ["C", 0.8333, 0.0, 0.4777], ["C", 0.6667, 0.1667, 0.4777], ["C", 0.8333, 0.5, 0.4777], ["C", 0.0, 0.8333, 0.4777], ["C", 0.0, 0.3333, 0.4777], ["Si", 0.1667, 0.6667, 0.4362], ["Si", 0.3333, 0.0, 0.4362], ["Si", 0.1667, 0.1667, 0.4362], ["Si", 0.3333, 0.5, 0.4362], ["Si", 0.5, 0.8333, 0.4362], ["Si", 0.5, 0.3333, 0.4362], ["Si", 0.6667, 0.6667, 0.4362], ["Si", 0.8333, 0.0, 0.4362], ["Si", 0.6667, 0.1667, 0.4362], ["Si", 0.8333, 0.5, 0.4362], ["Si", 0.0, 0.8333, 0.4362], ["Si", 0.0, 0.3333, 0.4362], ["C", 1.0, 0.5, 0.4225], ["C", 0.1667, 0.8333, 0.4225], ["C", 0.0, 0.0, 0.4225], ["C", 0.1667, 0.3333, 0.4225], ["C", 0.3333, 0.6667, 0.4225], ["C", 0.3333, 0.1667, 0.4225], ["C", 0.5, 0.5, 0.4225], ["C", 0.6667, 0.8333, 0.4225], ["C", 0.5, 1.0, 0.4225], ["C", 0.6667, 0.3333, 0.4225], ["C", 0.8333, 0.6667, 0.4225], ["C", 0.8333, 0.1667, 0.4225], ["Si", 1.0, 0.5, 0.3809], ["Si", 0.1667, 0.8333, 0.3809], ["Si", 0.0, 0.0, 0.3809], ["Si", 0.1667, 0.3333, 0.3809], ["Si", 0.3333, 0.6667, 0.3809], ["Si", 0.3333, 0.1667, 0.3809], ["Si", 0.5, 0.5, 0.3809], ["Si", 0.6667, 0.8333, 0.3809], ["Si", 0.5, 1.0, 0.3809], ["Si", 0.6667, 0.3333, 0.3809], ["Si", 0.8333, 0.6667, 0.3809], ["Si", 0.8333, 0.1667, 0.3809], ["C", 0.1667, 0.6667, 0.367], ["C", 0.3333, 0.0, 0.367], ["C", 0.1667, 0.1667, 0.367], ["C", 0.3333, 0.5, 0.367], ["C", 0.5, 0.8333, 0.367], ["C", 0.5, 0.3333, 0.367], ["C", 0.6667, 0.6667, 0.367], ["C", 0.8333, 0.0, 0.367], ["C", 0.6667, 0.1667, 0.367], ["C", 0.8333, 0.5, 0.367], ["C", 0.0, 0.8333, 0.367], ["C", 0.0, 0.3333, 0.367], ["H", 0.1667, 0.6667, 0.3435], ["H", 0.3333, 0.0, 0.3435], ["H", 0.1667, 0.1667, 0.3435], ["H", 0.3333, 0.5, 0.3435], ["H", 0.5, 0.8333, 0.3435], ["H", 0.5, 0.3333, 0.3435], ["H", 0.6667, 0.6667, 0.3435], ["H", 0.8333, 0.0, 0.3435], ["H", 0.6667, 0.1667, 0.3435], ["H", 0.8333, 0.5, 0.3435], ["H", 0.0, 0.8333, 0.3435], ["H", 0.0, 0.3333, 0.3435], ["Si", 0.9963, 0.4957, 0.9992], ["Si", 0.1678, 0.8378, 0.9995], ["Si", 0.9981, 0.9981, 0.0004], ["Si", 0.1589, 0.3231, 0.9985], ["Si", 0.3226, 0.6576, 0.998], ["Si", 0.3371, 0.1716, 0.0015], ["Si", 0.4999, 0.4994, 0.0008], ["Si", 0.6645, 0.8283, 0.0015], ["Si", 0.4925, 0.9929, 0.9992], ["Si", 0.6683, 0.3314, 0.0013], ["Si", 0.8296, 0.662, 0.001], ["Si", 0.8225, 0.1558, 0.9993], ["C", 0.1625, 0.6661, 0.013], ["C", 0.3327, 0.0015, 0.0141], ["C", 0.1659, 0.1638, 0.0141], ["C", 0.3276, 0.4932, 0.0121], ["C", 0.4944, 0.8268, 0.0124], ["C", 0.5031, 0.3355, 0.0146], ["C", 0.665, 0.6636, 0.0156], ["C", 0.8309, 0.9963, 0.0142], ["C", 0.6602, 0.16, 0.0136], ["C", 0.8336, 0.4986, 0.0142], ["C", 0.9978, 0.8308, 0.0128], ["C", 0.994, 0.3268, 0.0123], ["Si", 0.1657, 0.6667, 0.0548], ["Si", 0.3334, 0.0004, 0.0554], ["Si", 0.1666, 0.1664, 0.0554], ["Si", 0.3319, 0.4986, 0.0546], ["Si", 0.4985, 0.8319, 0.0547], ["Si", 0.5009, 0.3341, 0.0557], ["Si", 0.6664, 0.6659, 0.0561], ["Si", 0.833, 0.9996, 0.0554], ["Si", 0.6652, 0.165, 0.0552], ["Si", 0.8338, 0.5001, 0.0555], ["Si", 0.9996, 0.8327, 0.0551], ["Si", 0.9988, 0.3319, 0.0546], ["C", 0.1667, 0.5, 0.069], ["C", 0.3333, 0.8333, 0.069], ["C", 0.1667, 1.0, 0.069], ["C", 0.3333, 0.3333, 0.069], ["C", 0.5, 0.6667, 0.069], ["C", 0.5, 0.1667, 0.069], ["C", 0.6667, 0.5, 0.069], ["C", 0.8333, 0.8333, 0.069], ["C", 0.6667, 1.0, 0.069], ["C", 0.8333, 0.3333, 0.069], ["C", 0.0, 0.6667, 0.069], ["C", 0.0, 0.1667, 0.069], ["Si", 0.1667, 0.5, 0.1107], ["Si", 0.3333, 0.8333, 0.1107], ["Si", 0.1667, 1.0, 0.1107], ["Si", 0.3333, 0.3333, 0.1107], ["Si", 0.5, 0.6667, 0.1107], ["Si", 0.5, 0.1667, 0.1107], ["Si", 0.6667, 0.5, 0.1107], ["Si", 0.8333, 0.8333, 0.1107], ["Si", 0.6667, 1.0, 0.1107], ["Si", 0.8333, 0.3333, 0.1107], ["Si", 0.0, 0.6667, 0.1107], ["Si", 0.0, 0.1667, 0.1107], ["C", 0.1667, 0.6667, 0.1245], ["C", 0.3333, 0.0, 0.1245], ["C", 0.1667, 0.1667, 0.1245], ["C", 0.3333, 0.5, 0.1245], ["C", 0.5, 0.8333, 0.1245], ["C", 0.5, 0.3333, 0.1245], ["C", 0.6667, 0.6667, 0.1245], ["C", 0.8333, 0.0, 0.1245], ["C", 0.6667, 0.1667, 0.1245], ["C", 0.8333, 0.5, 0.1245], ["C", 0.0, 0.8333, 0.1245], ["C", 0.0, 0.3333, 0.1245], ["Si", 0.1667, 0.6667, 0.166], ["Si", 0.3333, 0.0, 0.166], ["Si", 0.1667, 0.1667, 0.166], ["Si", 0.3333, 0.5, 0.166], ["Si", 0.5, 0.8333, 0.166], ["Si", 0.5, 0.3333, 0.166], ["Si", 0.6667, 0.6667, 0.166], ["Si", 0.8333, 0.0, 0.166], ["Si", 0.6667, 0.1667, 0.166], ["Si", 0.8333, 0.5, 0.166], ["Si", 0.0, 0.8333, 0.166], ["Si", 0.0, 0.3333, 0.166], ["C", 1.0, 0.5, 0.1797], ["C", 0.1667, 0.8333, 0.1797], ["C", 0.0, 0.0, 0.1797], ["C", 0.1667, 0.3333, 0.1797], ["C", 0.3333, 0.6667, 0.1797], ["C", 0.3333, 0.1667, 0.1797], ["C", 0.5, 0.5, 0.1797], ["C", 0.6667, 0.8333, 0.1797], ["C", 0.5, 1.0, 0.1797], ["C", 0.6667, 0.3333, 0.1797], ["C", 0.8333, 0.6667, 0.1797], ["C", 0.8333, 0.1667, 0.1797], ["Si", 1.0, 0.5, 0.2213], ["Si", 0.1667, 0.8333, 0.2213], ["Si", 0.0, 0.0, 0.2213], ["Si", 0.1667, 0.3333, 0.2213], ["Si", 0.3333, 0.6667, 0.2213], ["Si", 0.3333, 0.1667, 0.2213], ["Si", 0.5, 0.5, 0.2213], ["Si", 0.6667, 0.8333, 0.2213], ["Si", 0.5, 1.0, 0.2213], ["Si", 0.6667, 0.3333, 0.2213], ["Si", 0.8333, 0.6667, 0.2213], ["Si", 0.8333, 0.1667, 0.2213], ["C", 0.1667, 0.6667, 0.2352], ["C", 0.3333, 0.0, 0.2352], ["C", 0.1667, 0.1667, 0.2352], ["C", 0.3333, 0.5, 0.2352], ["C", 0.5, 0.8333, 0.2352], ["C", 0.5, 0.3333, 0.2352], ["C", 0.6667, 0.6667, 0.2352], ["C", 0.8333, 0.0, 0.2352], ["C", 0.6667, 0.1667, 0.2352], ["C", 0.8333, 0.5, 0.2352], ["C", 0.0, 0.8333, 0.2352], ["C", 0.0, 0.3333, 0.2352], ["H", 0.1667, 0.6667, 0.2587], ["H", 0.3333, 0.0, 0.2587], ["H", 0.1667, 0.1667, 0.2587], ["H", 0.3333, 0.5, 0.2587], ["H", 0.5, 0.8333, 0.2587], ["H", 0.5, 0.3333, 0.2587], ["H", 0.6667, 0.6667, 0.2587], ["H", 0.8333, 0.0, 0.2587], ["H", 0.6667, 0.1667, 0.2587], ["H", 0.8333, 0.5, 0.2587], ["H", 0.0, 0.8333, 0.2587], ["H", 0.0, 0.3333, 0.2587], ["O", 0.2346, 0.9278, 0.7343], ["Si", 0.7802, 0.2078, 0.7084], ["Si", 0.0679, 0.1448, 0.9418], ["O", 0.5368, 0.5952, 0.8633], ["O", 0.1766, 0.4808, 0.9064], ["O", 0.6666, 0.8204, 0.639], ["O", 0.6138, 0.752, 0.7051], ["O", 0.7209, 0.4155, 0.8563], ["Si", 0.7133, 0.2186, 0.7712], ["O", 0.9418, 0.1288, 0.9203], ["O", 0.7071, 0.3423, 0.7896], ["O", 0.7689, 0.2321, 0.9156], ["O", 0.6852, 0.6646, 0.7603], ["O", 0.4489, 0.0596, 0.8303], ["Si", 0.6675, 0.6654, 0.9522], ["Si", 0.5079, 0.972, 0.8099], ["O", 0.7007, 0.2339, 0.736], ["Si", 0.5112, 0.9797, 0.6752], ["O", 0.1225, 0.9752, 0.8345], ["O", 0.4242, 0.8137, 0.686], ["O", 0.0272, 0.0091, 0.638], ["Nb", 0.9831, 0.1454, 0.7558], ["O", 0.3847, 0.0649, 0.9189], ["O", 0.672, 0.0636, 0.6897], ["Nb", 0.7964, 0.7544, 0.7276], ["O", 0.8412, 0.2009, 0.6379], ["O", 0.5229, 0.5195, 0.9645], ["O", 0.1389, 0.2924, 0.9626], ["O", 0.722, 0.6, 0.6971], ["O", 0.4146, 0.697, 0.8893], ["Nb", 0.3026, 0.6541, 0.776], ["O", 0.3495, 0.2675, 0.8507], ["Si", 0.171, 0.0138, 0.6522], ["O", 0.6753, 0.6814, 0.9173], ["O", 0.3715, 0.3944, 0.9063], ["O", 0.6023, 0.3716, 0.915], ["O", 0.6936, 0.339, 0.6379], ["Nb", 0.1435, 0.5922, 0.9303], ["O", 0.3144, 0.1525, 0.6378], ["O", 0.0677, 0.8826, 0.7815], ["O", 0.1471, 0.6911, 0.7644], ["O", 0.9449, 0.4347, 0.8223], ["Si", 0.3351, 0.2617, 0.7551], ["Nb", 0.3914, 0.2442, 0.9254], ["O", 0.1766, 0.2263, 0.743], ["Si", 0.4422, 0.6937, 0.7043], ["O", 0.3306, 0.6461, 0.6367], ["Nb", 0.6159, 0.7727, 0.889], ["Si", 0.1041, 0.8078, 0.7542], ["O", 0.1783, 0.0328, 0.6872], ["O", 0.3645, 0.2076, 0.9659], ["O", 0.3266, 0.178, 0.7859], ["O", 0.8639, 0.2169, 0.7786], ["Si", 0.8392, 0.3435, 0.6512], ["O", 0.4876, 0.5148, 0.6384], ["Si", 0.3386, 0.5107, 0.6512], ["Nb", 0.779, 0.4862, 0.8219], ["O", 0.2867, 0.6339, 0.9629], ["Si", 0.7958, 0.9835, 0.8339], ["O", 0.2671, 0.7879, 0.919], ["Nb", 0.7394, 0.7281, 0.6667], ["Nb", 0.3436, 0.4943, 0.8755], ["O", 0.9884, 0.488, 0.963], ["Si", 0.3291, 0.9257, 0.941], ["O", 0.1687, 0.8677, 0.6391], ["O", 0.6332, 0.9511, 0.8259], ["O", 0.1878, 0.8666, 0.9636], ["O", 0.9175, 0.2006, 0.7215], ["O", 0.8397, 0.3448, 0.6861], ["O", 0.3699, 0.6684, 0.7365], ["O", 0.1709, 0.4701, 0.7874], ["O", 0.8064, 0.653, 0.9645], ["O", 0.957, 0.7322, 0.7343], ["O", 0.5764, 0.0605, 0.7798], ["Si", 0.552, 0.5605, 0.7825], ["O", 0.5107, 0.9957, 0.6396], ["O", 0.8289, 0.6733, 0.6371], ["O", 0.6184, 0.5163, 0.8093], ["O", 0.2, 0.3624, 0.6383], ["O", 0.1851, 0.1387, 0.9208], ["O", 0.4259, 0.0542, 0.6889], ["O", 0.467, 0.9733, 0.9632], ["O", 0.769, 0.8919, 0.8645], ["Si", 0.3066, 0.0546, 0.71], ["O", 0.0028, 0.0084, 0.9646], ["O", 0.9534, 0.5523, 0.9134], ["O", 0.6596, 0.9432, 0.9147], ["O", 0.3675, 0.8177, 0.8023], ["O", 0.8835, 0.9496, 0.7468], ["O", 0.8759, 0.8713, 0.6881], ["O", 0.3575, 0.5391, 0.686], ["O", 0.8654, 0.9126, 0.8121], ["O", 0.0671, 0.1913, 0.7947], ["O", 0.6873, 0.3361, 0.9659], ["Nb", 0.3133, 0.127, 0.8259], ["O", 0.3907, 0.205, 0.7279], ["O", 0.7892, 0.1209, 0.9643], ["Si", 0.7805, 0.0945, 0.9287], ["Si", 0.9879, 0.8615, 0.8133], ["O", 0.9166, 0.6963, 0.8239], ["O", 0.8996, 0.1546, 0.8398], ["O", 0.1963, 0.4208, 0.8467], ["O", 0.4689, 0.6453, 0.7919], ["Nb", 0.7781, 0.4006, 0.9285], ["Nb", 0.0356, 0.3293, 0.8183], ["O", 0.9811, 0.4862, 0.6378], ["O", 0.6698, 0.8072, 0.9659], ["O", 0.4423, 0.4293, 0.761]]}, "definitions": "The barrier for holes is the channel's valence edge less the insulator's, and that for electrons is the insulator's conduction edge less the channel's. By our own rule, the glass's valence edge passes over one filled level for every 20 anions, which in oxides usually puts it 0.2 to 0.7 eV under the highest, and with nitrogen can put it further. Its conduction edge passes over up to as many empty levels that are spread over fewer than ten atoms.", "run_times": ["r²SCAN and HSE06 on the channel's crystal (8 atoms): 8 s on 16 vCPUs (Intel Xeon).", "melt, quench and vibrations of the glass with PET-MAD, 6 runs (112 atoms): 2,250 to 2,415 s each on 4 vCPUs (AMD EPYC).", "r²SCAN relaxation of the glass in the DFT code, 6 runs (112 atoms): 151 to 645 s each on 16 vCPUs (AMD EPYC, Intel Xeon).", "levels of the glass in the DFT code, once with HSE06 and twice with dielectric-dependent PBE0, 6 runs (112 atoms): 336 to 1,456 s each on 16 vCPUs (AMD EPYC, Intel Xeon).", "melt and quench of the insulator on the channel with PET-MAD, 10 runs (276 atoms): 1,371 to 2,962 s each on 16 vCPUs (AMD EPYC).", "r²SCAN relaxation of the stack in the DFT code, 10 runs (372 atoms): 212 to 426 s each on 16 vCPUs (Intel Xeon)."]}